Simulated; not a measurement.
{"formula": "AgVO3", "space_group": "P2_1/m", "property": "relaxed structure and formation energy", "method": {"name": "r²SCAN", "program": "dft", "known_error": "On oxides and halides in our tests, it missed measured formation enthalpies by 0.07 eV per atom and volumes by 1% on average. Its competing phases and elements may have used any of our builds. Put on one zero, their energies agreed within 0.13 meV per atom in nine of ten, but about one magnetic run in fifty ended in another state."}, "notes": ["A learned potential took the relaxation's first steps, and DFT finished it. No distortion of lower symmetry was looked for, except any that an order of spins or orbitals brings, so the crystal may be unstable against one.", "The hull is built from a list of measured and predicted phases of these elements, in the same method. Most of those were relaxed by a learned potential and then loosely by DFT, which in a few left the potential's cell as it was.", "In our tests the cohesive energies of 22 transition metals missed by 0.4 eV per atom on average, and a compound carries its elements' errors in proportion.", "A label such as O1 counts that element's sites, in the structure's order.", "The formation energy is relative to fcc Ag, bcc V and O₂ molecules.", "r²SCAN puts Cu's and Ag's filled d levels too high, so such a compound's gap is typically 0.8 to 1.5 eV too narrow, and can close."], "caution": "Some of these results are doubtful; see the notes after them.", "structure": {"cell": {"a": 5.675, "b": 5.189, "c": 5.692, "beta": 109.29}, "sites": [["Ag", "2e", 0.0707, 0.25, 0.2411], ["V", "2e", 0.4496, 0.25, 0.8898], ["O", "2e", 0.3752, 0.25, 0.5892], ["O", "4f", 0.282, 0.508, 0.9783]], "relaxed_in": "r²SCAN", "before_relaxation": {"source": "a calculated one from the Alexandria database", "space_group": "P2_1/m", "cell": {"a": 5.83, "b": 5.273, "c": 6.376, "beta": 116.4}, "sites": [["Ag", "2e", 0.1055, 0.25, 0.2205], ["V", "2e", 0.4471, 0.25, 0.8949], ["O", "2e", 0.307, 0.25, 0.6052], ["O", "4f", 0.2896, 0.5008, 0.9991]]}}, "values": {"formation_energy_eV_per_atom": -1.796, "energy_above_hull_meV_per_atom": 58, "cohesive_energy_eV_per_atom": 5.01, "band_gap_eV": 1.32, "gap_is_direct": true, "least_direct_gap_eV": 1.32, "density_g_per_cm3": 4.34, "volume_Å3_per_atom": 15.82, "magnetic_order": "none", "dimensions_of_bonding": 3, "is_polar": false, "nearest_neighbours_Å": {"V–O": 1.62, "Ag–O": 2.16}, "neighbours": {"Ag": "5 O (1 at 2.16, 2 at 2.34 and 2 at 2.58 Å)", "V": "5 O (1 at 1.62, 2 at 1.81 and 2 at 1.92 Å) [VO₅ square pyramid]", "O1": "1 V at 1.62 Å and 1 Ag at 2.16 Å (V–O–Ag 145°)", "O2": "2 V at 1.81 and 1.92 Å (100° apart) and 2 Ag at 2.34 and 2.58 Å"}, "shortest_distances_of_other_pairs_Å": {"V–V": 2.86, "Ag–V": 3.39, "Ag–Ag": 3.67}, "lowest_mixture_of_other_formulas": [{"formula": "AgV3O8", "space_group": "P2_1/m", "share_of_atoms": 0.6, "formation_energy_eV_per_atom": -2.23, "structure_is_from": "the Materials Project"}, {"formula": "Ag3VO4", "space_group": "C2/c", "share_of_atoms": 0.4, "formation_energy_eV_per_atom": -1.264, "structure_is_from": "the Materials Project"}], "energy_above_that_mixture_meV_per_atom": 47}, "measured": ["Measured on AgVO3 (orthorhombic): density 5200 kg/m³.", "Measured on AgVO3 (orthorhombic): density 5200 kg/m³, or 5.2 g/cm³.", "Measured on VAgO3 (C2/c): volume 14.08 Å³/atom (diffraction)."], "notes_on_the_results": {"notes": ["The crystal's relaxation moved far from the starting structure.", "Through its 5 O, Ag shares edges with 2 Ag and 2 V, and corners with 5 V. Through its 5 O, V shares edges with 2 Ag and 2 V, and corners with 5 Ag.", "The crystal lies 58 meV per atom above another structure of this formula, one from the Materials Project in space group Cm. That structure has a formation energy of −1.854 eV per atom and 12.5 Å³ per atom, and is listed with 20 atoms in its primitive cell. On its own mesh of k-points, that structure's gap is 1.8 eV in r²SCAN. The Materials Project or the COD lists a sample in that space group.", "No moments survive from a start with parallel spins.", "The band gap is direct, at Γ."]}, "run_times": {"relaxation_and_ground_state": ["The learned potential PET-OMat, first guess at the structure, which DFT may not use (10 atoms): 10 s on 4 vCPUs (AMD EPYC).", "r²SCAN single point, 2 runs (10 atoms): 10 s (60 k-points, spin-polarised) and 11 s (252 k-points) on 4 vCPUs (AMD EPYC).", "r²SCAN relaxation, 2 runs (10 atoms): 11 s (64 k-points, 2 steps) and 27 s (60 k-points, 13 steps) on 4 vCPUs (AMD EPYC).", "r²SCAN single point with band energies, 2 runs (10 atoms, 64 k-points): 7 s (bands at 5 k-points) and 14 s (bands at 106 k-points) on 4 vCPUs (AMD EPYC).", "Together these used 6.0 vCPU-minutes."]}}